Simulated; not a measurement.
{"material": "amorphous Al₆₅Si₃₅ oxynitride with 18% N", "nominal_atomic_percent": {"Al": 25.62, "N": 10.9, "O": 49.67, "Si": 13.8}, "how_its_cells_were_made": "The learned potential PET-MAD-S 1.6 cooled 6 melts of about 101 atoms (starting temperature 3900 to 4300 K) at 85 to 95 K/ps, with its pressure corrected to DFT's, to 45% of their starting temperature, and then to 300 K in a few ps. VASP, in r²SCAN+rVV10 without spin, then relaxed each glass's atoms and volume at 0 K. Springs kept the hot anions from pairing. So fast a quench leaves more disorder than a real glass has, and the composition may really crystallise or unmix.", "cells": 6, "density": {"method": "The volume that VASP's r²SCAN+rVV10 gave after the learned potential's quench.", "known_error": "It was 4% from the measured density (root mean square) in 45 oxide glasses and dense films.", "g_per_cm3": 2.98}, "thermal_conductivity": {"method": "Calculated by the harmonic theory of Allen and Feldman, in r²SCAN+rVV10 without spin, by our plane-wave PAW DFT code. That relaxed each cell's atoms again at its volume, to 0.003 eV/Å, and found its force constants by perturbation theory, at 500 eV and Γ. They were interpolated to 4×4×4 wavevectors, with the long-ranged forces of the Born charges. A mode's diffusivity sums its couplings to the others by the heat flux, and we gave that sum's delta function a Gaussian's standard deviation of 1.5 to 1.6 meV, which is four spacings of the lower half of the modes. The modes have Bose–Einstein statistics, and the structure is frozen at every temperature. Anharmonicity, the long free paths of sound waves, any electrons' heat and a film's interfaces are left out.", "known_error": "It usually reads low, and it failed its check on films. For about 55 bulk oxide glasses at room temperature, it gave a median 0.8 of the measured value, and 0.65 to 1.1 for eight in ten. About a quarter of those were measured as diffusivities, which we multiplied by our own heat capacities. For 19 oxide and nitride films the median was 0.8 too, but that range was 0.5 to 1.6, and it predicted the changes between one laboratory's films no better than assuming none. In–Zn and In–Ga–Zn oxides read 0.45 to 0.75, and no oxide of Hf or Zr could be checked. Other temperatures are nearly unchecked, and the cold values can be much lower still, as Si₃N₄'s was at 100 K.", "numerical_tests": "In tests on three to fourteen oxide cells each, other k-points, a higher cutoff or HSE06 moved the value at 300 K by under 2%. Twice the atoms moved Al₂O₃'s by 2%, and SiO₂'s by −1 ± 8%. VASP's force constants, with our own sum, agreed within 3% in two cells.", "cautions": ["Some of these results are doubtful; see the notes after them."], "at_300_k_w_per_m_k": 1.28, "its_standard_error_over_the_cells": 0.02, "by_cell_at_300_k_w_per_m_k": {"1": 1.35, "2": 1.27, "3": 1.22, "4": 1.27, "5": 1.33, "6": 1.24}, "thermal_diffusivity_at_300_k_mm2_per_s": 0.566, "by_temperature_w_per_m_k": {"100 K": 0.503, "150 K": 0.786, "200 K": 1.0, "250 K": 1.16, "300 K": 1.28, "400 K": 1.44, "500 K": 1.53, "600 K": 1.59}, "notes_on_the_results": {"cautions": ["In cell 1, halving or doubling the Gaussian changes the value at 100 K by 11%."]}}, "minimum_thermal_conductivity": {"method": "Cahill and Pohl's formula, for comparison, with the speeds of sound from Voigt's averages of VASP's r²SCAN+rVV10 elastic constants. For those a learned potential proposed how the ions follow a strain.", "known_error": "For about 75 oxides and nitrides, the value at 300 K was a median 1.0 times the measured one, and 0.7 to 1.6 for eight in ten. Such cells' Young's moduli average about a fifth under the measured ones, so the speeds are probably a tenth low.", "longitudinal_and_transverse_speeds_km_per_s": [7.88, 4.43], "at_300_k_w_per_m_k": 1.4, "at_high_temperature_w_per_m_k": 1.9}, "thermodynamics": {"method": "Our harmonic sums over the same r²SCAN+rVV10 modes of our DFT code, at constant volume.", "known_error": "They weren't checked against measurements. They leave out anharmonicity, expansion, the glass transition and the configurational entropy.", "heat_capacity_j_per_g_k": {"100 K": 0.219, "150 K": 0.386, "200 K": 0.534, "250 K": 0.659, "300 K": 0.76, "400 K": 0.905, "500 K": 0.997, "600 K": 1.06}, "vibrational_entropy_at_300_k_j_per_k_and_mole_of_atoms": 12.8, "zero_point_energy_mev_per_atom": 97.1}, "vibrations": {"method": "Our sums over the same harmonic r²SCAN+rVV10 modes and Allen–Feldman diffusivities of our DFT code, with the cells pooled. A participation ratio is 1 where all atoms share a mode's energy equally.", "known_error": "They weren't checked against measurements. In four cells of various glasses, VASP's wavenumbers agreed within about 5 cm⁻¹ (root mean square). So small a cell describes the lowest band poorly, and overstates a localised mode's participation ratio.", "columns": ["per cent of the modes", "their mean diffusivity in mm²/s", "per cent of the conductivity at 300 K", "their mean participation ratio at Γ", "per cent of the infrared intensity at Γ, by the Born charges of every cell"], "by_wavenumber_per_cm": {"0 to 100": [2.5, 1.301, 9.2, 0.27, 0.5], "100 to 200": [10.1, 0.784, 21.7, 0.47, 1.5], "200 to 300": [13.8, 0.649, 22.8, 0.49, 3.6], "300 to 400": [14.0, 0.575, 18.4, 0.48, 7.1], "400 to 500": [11.9, 0.489, 11.5, 0.48, 9.9], "500 to 600": [10.3, 0.416, 7.1, 0.42, 10.4], "600 to 700": [9.7, 0.336, 4.4, 0.38, 13.6], "700 to 800": [8.5, 0.259, 2.4, 0.28, 16.5], "800 to 900": [6.6, 0.221, 1.2, 0.19, 13.5], "900 to 1000": [5.6, 0.196, 0.7, 0.15, 9.3], "1000 to 1100": [4.2, 0.193, 0.4, 0.1, 8.2], "1100 to 1200": [2.4, 0.174, 0.2, 0.06, 5.6], "1200 to 1300": [0.2, 0.041, 0.0, 0.02, 0.4]}}, "dielectric_response": {"method": "Perturbation theory in r²SCAN+rVV10 by our DFT code, on a shifted 2×2×2 mesh, with the ions' part from the harmonic modes at Γ. One soft mode can dominate that part in a cell, so these are medians over every cell.", "known_error": "These weren't themselves checked against measurements. In 356 oxide cells both constants were a median 2% above those of a method in VASP, whose static constant erred by about 25% against measured oxides. That one was 1.6 to 1.8 times too high for five of nine films with much La or Zr, and only 0.4 to 0.6 of the four highest measured constants, those of Nb₂O₅, SrTa₂O₆, LaLuO₃ and a bismuth borate.", "electronic_dielectric_constant": 2.94, "static_dielectric_constant": 8.95, "mean_born_charges_e": {"Al": 2.78, "N": -2.12, "O": -1.85, "Si": 3.18}}, "run_times": ["r²SCAN+rVV10 relaxation, perturbation theory with a field and Allen–Feldman sums in our DFT code, 6 runs (99 to 104 atoms): 332 to 427 s each on 16 vCPUs (AMD EPYC)."]}